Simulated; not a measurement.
{"formula": "BaNiPdO4", "space_group": "Imma", "property": "band gap", "method": {"name": "HSE06, without phonons or spin–orbit coupling", "program": "dft", "known_error": "In our tests on 44 magnetic insulators of 3d metals, HSE06 missed the measured gap, mostly an edge of absorption, by 0.7 eV on average, and was usually too wide."}, "notes": ["The least direct gap is taken within one spin.", "Coordinates of k are in the reciprocal axes of the conventional cell.", "The remaining notes are on the crystal's structure and ground state.", "r²SCAN+U can choose the wrong magnetic order, or give one to a crystal that really has none."], "caution": "The crystal's structure or ground state is in some doubt; see the notes after the results.", "values": {"band_gap_eV": 1.94, "gap_type": "indirect", "valence_top_at": "Γ", "conduction_bottom_at": "zone-boundary point k = (0, 0, 1)", "least_direct_gap_eV": 2.31, "least_direct_gap_at": "zone-boundary point k = (0, 0, 1)", "sizes_of_the_largest_moments_within_atomic_spheres_μB": {"Ni": 1.71}}, "structure": {"cell": {"a": 6.267, "b": 6.24, "c": 9.9}, "sites": [["Ba", "4e", 0, 0.25, 0.6343], ["Ni", "4c", 0.25, 0.25, 0.25], ["Pd", "4a", 0, 0, 0], ["O", "8h", 0, 0.0336, 0.2052], ["O", "8i", 0.2035, 0.25, 0.0264]], "relaxed_in": "r²SCAN+U (U = 2.4 eV on Ni)", "starting_structure": "a calculated one from the Alexandria database"}, "ground_state": {"method": "r²SCAN+U", "program": "dft", "energy_above_hull_meV_per_atom": 206, "band_gap_eV": 0.92, "magnetic_order": "ferromagnetic", "kind_of_order_is_decided_in_this_method": false}, "notes_on_the_results": {"notes": ["Both edges belong to the majority spin.", "The remaining notes are on the crystal's structure and ground state.", "The magnetic order is undecided, since the lowest states are too close to rank with confidence.", "The gap depends on the order: in r²SCAN+U and on the same k-points, another state, with opposed spins and no net moment, has a gap that is 0.21 eV wider."]}, "run_times": {"this_property": ["HSE06 single point with band energies (14 atoms, 48 k-points, bands at 6 k-points, spin-polarised): 28 s on 16 vCPUs (AMD EPYC)."]}}